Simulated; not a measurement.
{"formula": "Hf4RhN2", "space_group": "Cmcm", "property": "electric field gradients and quadrupole couplings", "method": {"name": "r²SCAN", "program": "dft", "known_error": "In our tests on 74 crystals, 83 quadrupole couplings of various elements lay typically 10% from the measured ones, and within 25% four times in five, though small ones can be far off."}, "notes": ["The gradients are for atoms at rest. Vzz is the tensor's principal value of largest size. A coupling is the size of eQVzz/h, for the isotope's tabulated quadrupole moment Q (Stone, IAEA, INDC(NDS)-0833, 2021). A site's number counts its element's sites in the structure's order.", "Spin–orbit coupling is left out, which can move the gradients at and beside Hf. In our tests it moved some heavy elements' by next to nothing, and Bi's in Bi₂Se₃ by over half."], "caution": "Some of these results are doubtful; see the notes after them.", "values": {"sites": {"Hf1": {"Vzz_1e21_V_per_m2": 5.98, "asymmetry": 0.7, "isotope": "177Hf", "quadrupole_coupling_size_MHz": 487, "highest_NQR_line_MHz": 99.0}, "Hf2": {"Vzz_1e21_V_per_m2": -9.24, "asymmetry": 0.42, "isotope": "177Hf", "quadrupole_coupling_size_MHz": 753, "highest_NQR_line_MHz": 158}, "Hf3": {"Vzz_1e21_V_per_m2": 7.59, "asymmetry": 0.89, "isotope": "177Hf", "quadrupole_coupling_size_MHz": 619, "highest_NQR_line_MHz": 121}, "Rh": {"Vzz_1e21_V_per_m2": 12.9, "asymmetry": 0.65}, "N": {"Vzz_1e21_V_per_m2": 0.41, "asymmetry": 0.4, "Vzz_axis": "along a", "isotope": "14N", "quadrupole_coupling_size_MHz": 0.204, "highest_NQR_line_MHz": 0.173}}}, "structure": {"cell": {"a": 3.265, "b": 11.018, "c": 11.643}, "sites": [["Hf", "4a", 0, 0, 0], ["Hf", "4c", 0, 0.4253, 0.25], ["Hf", "8f", 0, 0.2673, 0.6092], ["Rh", "4c", 0, 0.1095, 0.25], ["N", "8f", 0, 0.3661, 0.0582]], "relaxed_in": "r²SCAN", "starting_structure": "a calculated one from the Alexandria database"}, "ground_state": {"method": "r²SCAN", "program": "dft", "energy_above_hull_meV_per_atom": 26, "magnetic_order": "none"}, "notes_on_the_results": {"notes": ["By Löwdin's projections, N's p orbital along the axis of Vzz holds 1.40 electrons, and the two across it 1.41 each on average. These counts move charge from anions to cations, so they compare only between sites with like neighbours, and to about 0.03 electron. In our tests an imbalance of under 0.2 electron followed the gradient poorly.", "At Hf1, Hf2, Hf3 and Rh, a coarser mesh of k-points may change the gradient by up to a quarter, or by 0.04 × 10²¹ V/m² where it is small.", "Where the asymmetry is near 1, Vzz's sign and axis say little."]}, "run_times": {"this_property": ["r²SCAN single point with electric field gradients, 2 runs (14 atoms): 11 s (450 k-points) and 17 s (882 k-points) on 16 vCPUs (AMD EPYC).", "r²SCAN single point (14 atoms, 450 k-points): 15 s on 16 vCPUs (AMD EPYC).", "Together these used 11 vCPU-minutes."]}}